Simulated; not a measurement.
{"title": "HCl breaking the Si–O back bond of (*O)₂SiF₂, on α-quartz SiO₂(0001) with 9.7 F per nm²", "sort": "cleavage of a back bond", "process": "chemical etching, by neutral molecules or atoms in a vacuum, with no ions, light or solvent", "equation": "(*O)₂SiF₂ + HCl(g) → (*O)SiClF₂ + *OH", "notation": "A star marks an atom that is bound to the rest of the solid, a dot a dangling bond, and (g) one molecule or atom in the gas.", "surface": "α-quartz SiO₂(0001) with 9.7 F per nm².", "molecules": ["HCl, hydrogen chloride"], "series": [{"series": "A molecule breaks one of a surface atom's bonds (the proton's relay: none; the surface: α-quartz SiO₂(0001) with 9.7 F per nm²; the site: 1; the bond: to *O (a back bond); the atom's end groups: F₂; the atom's bonds to the solid: 2)", "what_changes": "the etchant", "here": "HCl"}, {"series": "A molecule breaks one of a surface atom's bonds (the etchant: HCl; the proton's relay: none; the atom's end groups: F₂; the atom's bonds to the solid: 2; the kind of bond: one to the solid)", "what_changes": "the surface and its site", "here": "α-quartz SiO₂(0001) with 9.7 F per nm²; site 1; (*O)₂SiF₂; bond to *O (a back bond)"}, {"series": "A molecule breaks one of a surface atom's bonds (the etchant: HCl; the proton's relay: none; the surface: α-quartz SiO₂(0001) with 9.7 F per nm²; the site: 1; the atom's end groups at first: F₂; the kind of bond: one to the solid; the earlier steps' gas: HF)", "what_changes": "the number of earlier steps on that atom", "here": "0, (*O)₂SiF₂, bond to *O (a back bond)"}], "method": {"slab": "The slab was cut from the bulk crystal, with five planes of Si. Its lowest layers are held at the bulk's places, and their cut bonds are capped with OH. Its top was annealed with the learned potential PET-MAD-S 1.6, and r²SCAN+rVV10 then chose among several forms. For this record DFT relaxed all but the 56 held atoms of the slab's 133 (Si₃₅H₁₄O₇₀F₁₄), in a periodic cell of 12.88 by 12.88 Å at 120° (1.44 nm²) that is 25 Å high. The cell's sides and the held atoms' places were set beforehand, with our DFT code, another plane-wave PAW code.", "dft": "Plane-wave PAW DFT in VASP 6.6.1, with a cutoff of 500 eV, the Γ point alone, Gaussian smearing of 0.01 eV and a dipole correction. Each gas is one molecule in a box, at the same cutoff. The PAW datasets are VASP's Cl_h, F_GW_new, H_GW, O_GW_new and Si, whose projectors are applied in real space on slabs. Structures were converged on r²SCAN+rVV10's own forces, to 0.03 eV/Å unless a doubt says otherwise, by our optimiser, in which a learned potential only chooses the next point. Each energy is then a single point from a fresh start, with its total moment held at a whole number. Where a closed shell on a slab had orbitals that polarise easily, or a narrow gap, a start with opposed moments was tried too, and a triplet if that won, if the gap was narrow or, in r²SCAN+rVV10, if one atom had filled and empty levels close together. A molecule with a small gap was tried at other total moments. Other methods began from r²SCAN+rVV10's moments, and on a slab kept an open shell's total. The lowest state is given, and that search can miss a lower one. The values in HSE06-D3(BJ), rev-vdW-DF2 and RPBE are such single points on r²SCAN+rVV10's structures, and not those methods' own minima or saddles. RPBE has no dispersion term, so can put a state that dispersion binds, as it does a large adsorbed molecule, far too high. Short launches in RPBE start each run, seed its spins, and print the charges of r²SCAN+rVV10's orbitals, which they then hold still. Their energies and forces, of which VASP can warn, aren't used. HSE06's exact exchange is on VASP's coarser grid (PRECFOCK = Fast), which by an estimate puts about 1% of such cases off by 0.02 to 0.05 eV, or over 10% of a small value.", "search": "Paths were searched with the potential PET-MAD (PET-MAD-S 1.6, learned from r²SCAN without spin), with D3(BJ) added. From 2 choices of reacting atoms it relaxed 96 poses with the bonds half made, tried to climb from 2 of them to saddles, and drove the bonds from 10 other starts, and found 10 paths, repeats included. 5 of the lowest paths were then tried in DFT. The record gives one that runs downhill from the gas if there is one, and otherwise the lowest, preferring those without side reactions. Each saddle has a negative curvature in DFT, and was followed down on both sides. A lower path, or another reaction altogether, may exist. Any barrier between the gas and the path's start wasn't searched for in DFT. Beside those counts, a second search from 23 new starts, with another learned potential, offered DFT two further paths. The path that is given came from it. The lowest product was also sought by a second search, from new starts.", "clusters": "A value “on a cluster” is the slab's in HSE06-D3(BJ), plus the named method's less HSE06-D3(BJ)'s on H5ClF2O2Si2, which is cut from each structure around the reacting atoms, with H on its 4 cut bonds. A gas is its own cluster. Those runs are PySCF's, all-electron and scalar-relativistic (X2C), with density fitting and no counterpoise correction. The functionals are in x2c-TZVPPall with added diffuse functions, and the VV10 and rVV10 terms are evaluated on densities that were converged without them. CCSD(T) is on restricted Hartree–Fock orbitals in x2c-TZVPPall, with a frozen core, and without the empty natural orbitals that MP2 and HSE06 hardly fill. MP2 adds those orbitals and the step to x2c-QZVPPall with diffuse functions, without extrapolating. Whatever the cluster leaves out, such as most of a molecule's binding by dispersion, stays the hybrid's. As a test of the cut, the change from r²SCAN+rVV10 to HSE06-D3(BJ) in the barrier differs by 0.04 eV between cluster and slab, or 3% of that value. In six steps of deposition, ωB97M-V's values on a cluster lay a mean 0.07 eV (6%) from its values on the whole slab in our DFT code, mostly binding more, and 0.19 eV (25%) for one adsorption.", "zero_point_terms": "They are harmonic, from the vibrations of 8 atoms at and around the reacting bonds, with all the others held. DFT's are from central differences of 0.03 Å, which soften the turning of an X–H, so that a free H₂'s or HF's reads up to about 200i cm⁻¹. "}, "known_errors": ["Where 17 saddles from the same search were set against experiments, mostly for small molecules on silicon and metals, r²SCAN+rVV10's energy from the gas was off by 0.38 eV on average (70% of their mean size), and too low in 16. Against seven measured activation energies of eliminations from silanes, halodisilanes and germanes in the gas, r²SCAN+rVV10 with zero-point terms was off by 0.18 eV on average (8%), and missed our mark on the changes between like reactions (0.28 eV off, or about 100% of their mean size). On those molecules ωB97M-V (7%) and CCSD(T) (5%) met our marks. The highest step of one atom's removal didn't predict the measured activation energies of eight whole etches of Si and SiO₂, and missed our mark. Three of those, all by halogens or their atoms, had a stage for which no path to a stable product was found, and the other five were off by 0.8 eV on average (about 80%). These checks, and any counts of repeated searches, are from calculations in our DFT code, another code. The quickest 26 of 28 steps that were searched afresh in both codes had the same sort of outcome, though in one a search found only a part of the path. Their r²SCAN+rVV10 barriers and other energies differed by a mean 0.018 eV (under 2%), and by at most 0.05 eV but for two reaction energies (0.13 and 0.28 eV), whose searches probably found different products. The other 2 weren't compared.", "In a random 44 steps with a whole barrier, a harder search from another seed moved that by a mean 0.04 eV (3%), and lowered no highest saddle by over 0.05 eV, but in two it found only a barrier 0.3 or 0.5 eV (5 or 48%) higher. Of eight with a partial or stray path, it lowered one by 1.05 eV (75% of those barriers' mean). Of 11 with no barrier, it gave a saddle in one. ", "Energies are electronic ones, extrapolated to no smearing, with no zero-point, thermal or entropy terms and no spin–orbit coupling. They hold for this slab and coverage, and the slab's size wasn't varied for this case."], "reacting_bonds": {"mechanism_searched": "The reacting Si atom gains Cl, and the O atom from which it parts gains H.", "site_and_mechanism": "directly", "bonds_to_form": ["Si85–Cl134", "O78–H135"], "bonds_to_break": ["Cl134–H135", "Si85–O78"]}, "outcome": "One saddle was found on the path.", "values": [{"quantity": "barrier", "definition": "The energy of the saddle less that of the path's start.", "eV": {"r²SCAN+rVV10": 1.43, "CCSD(T) on a cluster": 1.72, "HSE06-D3(BJ)": 1.5, "rev-vdW-DF2": 1.35, "RPBE": 1.58, "ωB97M-V on a cluster": 1.59}, "agreement": "The slab's 3 methods with dispersion span 0.15 eV, or 10% of r²SCAN+rVV10's value.", "zero_point_term_to_add_eV": {"r²SCAN+rVV10": 0.01}}, {"quantity": "saddle's energy from the gas", "definition": "The energy of the saddle less that of the reactants apart. It's negative where the saddle lies below the gas's level.", "eV": {"r²SCAN+rVV10": 1.22, "CCSD(T) on a cluster": 1.54, "HSE06-D3(BJ)": 1.3, "rev-vdW-DF2": 1.18, "RPBE": 1.67, "ωB97M-V on a cluster": 1.39}, "agreement": "The slab's 3 methods with dispersion agree on the sign, and span 0.12 eV, or 10% of r²SCAN+rVV10's value. RPBE, without dispersion, has the same sign as r²SCAN+rVV10.", "zero_point_term_to_add_eV": {"r²SCAN+rVV10": 0.05}}, {"quantity": "reverse barrier", "definition": "The energy of the saddle less that of the path's end.", "eV": {"r²SCAN+rVV10": 0.67, "CCSD(T) on a cluster": 0.83, "HSE06-D3(BJ)": 0.71, "rev-vdW-DF2": 0.58, "RPBE": 0.69, "ωB97M-V on a cluster": 0.78}, "agreement": "The slab's 3 methods with dispersion span 0.13 eV, or 19% of r²SCAN+rVV10's value.", "zero_point_term_to_add_eV": {"r²SCAN+rVV10": -0.07}}, {"quantity": "largest rise", "definition": "Each method's own largest rise from one state to a later one, between the reactants and the products, among the states that it calculated. In r²SCAN+rVV10 it's from the path's start to the saddle.", "eV": {"r²SCAN+rVV10": 1.43, "CCSD(T) on a cluster": 1.72, "HSE06-D3(BJ)": 1.5, "rev-vdW-DF2": 1.35, "RPBE": 1.67, "ωB97M-V on a cluster": 1.59}, "agreement": "The slab's 3 methods with dispersion span 0.15 eV, or 10% of r²SCAN+rVV10's value.", "zero_point_term_to_add_eV": {"r²SCAN+rVV10": 0.01}}, {"quantity": "adsorption energy", "definition": "The energy of the path's start less that of the reactants apart. It's negative where the gas binds, before it reacts. Only places near the reacting sites were searched.", "eV": {"r²SCAN+rVV10": -0.22, "CCSD(T) on a cluster": -0.19, "HSE06-D3(BJ)": -0.2, "rev-vdW-DF2": -0.17, "RPBE": 0.09, "ωB97M-V on a cluster": -0.2}, "agreement": "The slab's 3 methods with dispersion agree on the sign, and span 0.05 eV, or 23% of r²SCAN+rVV10's value. RPBE, without dispersion, has the opposite sign to r²SCAN+rVV10.", "zero_point_term_to_add_eV": {"r²SCAN+rVV10": 0.03}}, {"quantity": "reaction energy", "definition": "The energy of the path's end less that of the reactants apart. It's negative where the step releases energy. The product is the minimum in which this path ends, and may not be the lowest.", "eV": {"r²SCAN+rVV10": 0.55, "CCSD(T) on a cluster": 0.7, "HSE06-D3(BJ)": 0.6, "rev-vdW-DF2": 0.6, "RPBE": 0.99, "ωB97M-V on a cluster": 0.62}, "agreement": "The slab's 3 methods with dispersion agree on the sign, and span 0.05 eV, or 9% of r²SCAN+rVV10's value. RPBE, without dispersion, has the same sign as r²SCAN+rVV10.", "zero_point_term_to_add_eV": {"r²SCAN+rVV10": 0.11}}, {"quantity": "reaction energy to the lowest product found", "definition": "The same equation's energy, to the lowest product of a separate search over sites and conformers, which a learned potential proposed and DFT relaxed. No path to that product was calculated. This case's series take this value. Its route or site: directly. In it O77 is bonded to H135 and Si70; Si85 is bonded to F120, F133, O78 and Cl134; Cl134 is bonded to Si85; H135 is bonded to O77.", "eV": {"r²SCAN+rVV10": 0.12, "HSE06-D3(BJ)": 0.18, "rev-vdW-DF2": 0.16, "RPBE": 0.49}, "agreement": "The slab's 3 methods with dispersion agree on the sign, and span 0.06 eV, or 50% of r²SCAN+rVV10's value. RPBE, without dispersion, has the same sign as r²SCAN+rVV10."}], "rate_constants": {"about": "log₁₀ of rates in s⁻¹ over one saddle at one site, by harmonic transition-state theory. Each takes its method's energies, and r²SCAN+rVV10's quantum vibrations of the atoms that the zero-point terms cover, with those under 50 cm⁻¹ raised to that. The spread is that of the methods with dispersion. It isn't the whole error, since tunnelling, other paths, anharmonic motion and the other atoms' entropy are left out. None is given where a barrier is too low for the theory, or from a molecule that the method binds by under 3kT. They haven't been checked against measurements, and aren't rates of growth or etching.", "tables": [{"of": "From the gas over the saddle. It's for a free site and an ideal gas at 1 Torr, and holds while adsorbed molecules mostly desorb again. None is given where they would mostly fill the site.", "rates": [{"celsius": 25, "log10_per_second": {"r²SCAN+rVV10": -18.8, "CCSD(T) on a cluster": -24.3, "HSE06-D3(BJ)": -20.3, "rev-vdW-DF2": -18.2, "RPBE": -26.6, "ωB97M-V on a cluster": -21.8}, "spread_in_decades": 6.1}, {"celsius": 250, "log10_per_second": {"r²SCAN+rVV10": -9.8, "CCSD(T) on a cluster": -12.9, "HSE06-D3(BJ)": -10.6, "rev-vdW-DF2": -9.4, "RPBE": -14.2, "ωB97M-V on a cluster": -11.5}, "spread_in_decades": 3.5}, {"celsius": 600, "log10_per_second": {"r²SCAN+rVV10": -4.9, "CCSD(T) on a cluster": -6.8, "HSE06-D3(BJ)": -5.4, "rev-vdW-DF2": -4.7, "RPBE": -7.5, "ωB97M-V on a cluster": -5.9}, "spread_in_decades": 2.1}]}, {"of": "From the path's start over the saddle. The molecule can desorb instead, so this doesn't rank gases by how readily they react.", "rates": [{"celsius": 25, "log10_per_second": {"r²SCAN+rVV10": -13.2, "CCSD(T) on a cluster": -18.1, "HSE06-D3(BJ)": -14.3, "rev-vdW-DF2": -11.7, "RPBE": null, "ωB97M-V on a cluster": -15.9}, "spread_in_decades": 6.4}, {"celsius": 250, "log10_per_second": {"r²SCAN+rVV10": -2.9, "CCSD(T) on a cluster": -5.7, "HSE06-D3(BJ)": -3.6, "rev-vdW-DF2": -2.1, "RPBE": null, "ωB97M-V on a cluster": -4.5}, "spread_in_decades": 3.6}]}, {"of": "Backwards from the path's end over the saddle.", "rates": [{"celsius": 25, "log10_per_second": {"r²SCAN+rVV10": 2.1, "CCSD(T) on a cluster": -0.7, "HSE06-D3(BJ)": 1.4, "rev-vdW-DF2": 3.6, "RPBE": 1.8, "ωB97M-V on a cluster": 0.2}, "spread_in_decades": 4.3}, {"celsius": 250, "log10_per_second": {"r²SCAN+rVV10": 6.4, "CCSD(T) on a cluster": 4.8, "HSE06-D3(BJ)": 6.0, "rev-vdW-DF2": 7.2, "RPBE": 6.2, "ωB97M-V on a cluster": 5.3}, "spread_in_decades": 2.4}, {"celsius": 600, "log10_per_second": {"r²SCAN+rVV10": 8.6, "CCSD(T) on a cluster": 7.7, "HSE06-D3(BJ)": 8.4, "rev-vdW-DF2": 9.1, "RPBE": 8.5, "ωB97M-V on a cluster": 8.0}, "spread_in_decades": 1.4}]}]}, "notes": ["Where two minima follow each other on the path, the saddle between them wasn't located. They can differ in conformation or in bonding.", "Si85–O78 parted between intermediate 1 and the path's end, along a rough scan that rose by 0.01 eV at most and stayed below the highest saddle."], "states": {"about": "All of these are r²SCAN+rVV10's, unless a key names another method. An atom's number is its place in the cell, and a bonded neighbour is any atom within about 1.3 times the sum of the covalent radii, which at a saddle can be a mere contact. Energies count from the surface before the step, with any arriving gas far away. An imaginary wavenumber is from DFT's curvature along a direction that the optimiser's model gave, so its size is roughly a lower limit. Stiff vibrations are the harmonic ones above 1300 cm⁻¹, of the atoms around the reacting bonds alone. A slab's gap and edges are those of the whole thin slab at its k-points, surface states and underside included, so they aren't the material's own. Where a molecule has no bound empty level, its LUMO is a state of its box. The dipole is the whole cell's, and is positive where its positive end is on top. Bader's charges are from VASP's smooth valence density, in basins that critic2 found, and in tests lay up to 0.23 e from those of our DFT code (about 6% of Si's, and 10% of H's). ", "in_order": [{"state": "the surface before the step", "is": "a minimum", "lengths_Å": {"Si85–O78": 1.6}, "bonded_neighbours_Å": {"O78": "Si85 1.60, Si66 1.61", "Si85": "F120 1.56, F133 1.57, O78 1.60, O77 1.61"}, "bader_charges_e": {"O78": -1.62, "Si85": 3.27}, "gap_eV": {"r²SCAN+rVV10": 6.57, "HSE06-D3(BJ)": 7.75}, "band_edges_from_the_vacuum_eV": {"r²SCAN+rVV10": {"highest_filled": -9.36, "lowest_empty": -2.79}, "HSE06-D3(BJ)": {"highest_filled": -10.33, "lowest_empty": -2.58}}, "dipole_e_Å": -0.83, "angles_deg": {"Si85–O78–Si66": 142}}, {"state": "the arriving gas", "is": "a molecule of HCl", "lengths_Å": {"Cl134–H135": 1.28}, "stiff_vibrations_per_cm": [2979], "bonded_neighbours_Å": {"Cl134": "H135 1.28", "H135": "Cl134 1.28"}, "bader_charges_e": {"Cl134": -0.3, "H135": 0.3}, "homo_lumo_gap_eV": {"r²SCAN+rVV10": 7.79, "HSE06-D3(BJ)": 8.3}}, {"state": "the path's start", "is": "a minimum", "energy_eV": -0.22, "lengths_Å": {"Si85–Cl134": 3.59, "O78–H135": 3.49, "Cl134–H135": 1.28, "Si85–O78": 1.6}, "stiff_vibrations_per_cm": [2932], "bonded_neighbours_Å": {"O78": "Si85 1.60, Si66 1.61", "Si85": "F120 1.56, F133 1.57, O78 1.60, O77 1.61", "Cl134": "H135 1.28", "H135": "Cl134 1.28"}, "bader_charges_e": {"O78": -1.62, "Si85": 3.28, "Cl134": -0.32, "H135": 0.34, "sum over the atoms from the gas": 0.02}, "gap_eV": {"r²SCAN+rVV10": 5.65, "HSE06-D3(BJ)": 6.58}, "dipole_e_Å": -0.88}, {"state": "the saddle", "is": "a saddle", "energy_eV": 1.22, "lengths_Å": {"Si85–Cl134": 2.34, "O78–H135": 1.09, "Cl134–H135": 1.71, "Si85–O78": 1.77}, "angles_deg": {"H135–Cl134–Si85": 60, "O78–Si85–Cl134": 76, "Cl134–H135–O78": 133, "Si85–O78–H135": 91}, "stiff_vibrations_per_cm": [2070], "bonded_neighbours_Å": {"O78": "H135 1.09, Si66 1.68, Si85 1.77", "Si85": "F120 1.58, F133 1.59, O77 1.67, O78 1.77, Cl134 2.34", "Cl134": "Si85 2.34", "H135": "O78 1.09"}, "bader_charges_e": {"O78": -1.55, "Si85": 3.23, "Cl134": -0.65, "H135": 0.62, "sum over the atoms from the gas": -0.02}, "gap_eV": {"r²SCAN+rVV10": 5.35, "HSE06-D3(BJ)": 6.29}, "dipole_e_Å": -1.01}, {"state": "intermediate 1", "is": "a minimum", "energy_eV": 1.2, "lengths_Å": {"Si85–Cl134": 2.21, "O78–H135": 1.01, "Cl134–H135": 1.94, "Si85–O78": 1.85}}, {"state": "the path's end", "is": "a minimum", "energy_eV": 0.55, "lengths_Å": {"Si85–Cl134": 1.99, "O78–H135": 0.96, "Cl134–H135": 3.61, "Si85–O78": 2.86}, "stiff_vibrations_per_cm": [3779], "bonded_neighbours_Å": {"O78": "H135 0.96, Si66 1.61", "Si85": "F120 1.58, F133 1.59, O77 1.62, Cl134 1.99", "Cl134": "Si85 1.99", "H135": "O78 0.96"}, "bader_charges_e": {"O78": -1.48, "Si85": 3.2, "Cl134": -0.72, "H135": 0.69, "sum over the atoms from the gas": -0.03}, "gap_eV": {"r²SCAN+rVV10": 6.32, "HSE06-D3(BJ)": 7.29}, "dipole_e_Å": -0.79}]}, "structures": {"about": "Positions in Å of the reacting groups and the atoms that hold them, with the vacuum along +z. The minima and saddles are r²SCAN+rVV10's. The slab is periodic in its plane, so two bonded atoms may be printed a cell apart.", "the path's start": "Si66 -2.34 12.12 12.50; O77 -5.02 10.06 13.05; O78 -2.74 11.12 13.70; Si85 -3.96 10.25 14.25; F120 -4.70 10.91 15.46; F133 -3.40 8.85 14.71; Cl134 -1.96 11.26 17.06; H135 -0.93 10.63 16.65", "the saddle": "Si66 -2.36 12.13 12.46; O77 -4.91 10.10 13.02; O78 -2.77 11.11 13.73; Si85 -4.09 10.17 14.47; F120 -5.28 10.75 15.34; F133 -3.69 8.65 14.63; Cl134 -2.68 10.70 16.27; H135 -2.26 11.19 14.69", "the path's end": "Si66 -2.32 12.12 12.46; O77 -5.19 9.77 13.52; O78 -2.64 11.06 13.63; Si85 -4.60 9.50 15.01; F120 -5.47 8.43 15.77; F133 -3.18 8.82 14.89; Cl134 -4.56 11.10 16.19; H135 -2.09 10.27 13.69"}, "notes_on_the_results": {"doubts": ["Its highest filled level lies at its back."]}, "run_times": ["search for the lowest product with the learned potential PET-MAD and D3(BJ) (135 atoms): 511 s on 16 vCPUs (AMD EPYC).", "search for the step's paths with the learned potential PET-MAD and D3(BJ) (135 atoms): 2,332 s on 16 vCPUs (AMD EPYC).", "starts for a second search with the learned potential PET-MAD and D3(BJ) (135 atoms): 844 s on 8 vCPUs (AMD EPYC).", "searches for saddles and their ends with a learned potential, and not DFT (135 atoms): 51 s on one shared H100.", "single points on a second search's paths with the learned potential PET-MAD and D3(BJ) (135 atoms): 79 s on 4 vCPUs (AMD EPYC).", "first guesses at the step's saddles with the learned potential PET-MAD and D3(BJ) (135 atoms): 603 s on 16 vCPUs (AMD EPYC).", "relaxations with a learned potential, and not DFT (135 atoms): 51 s on one shared H100.", "checks of the proposed structures with the learned potential PET-MAD and D3(BJ) (135 atoms): 22 s on 8 vCPUs (AMD EPYC).", "single points of a molecule or a capped cluster in HSE06-D3(BJ), ωB97M-V, r²SCAN+rVV10, in a triple-zeta basis, in PySCF, 5 runs (2 to 12 atoms): 6 to 92 s each on 8 vCPUs (AMD EPYC, Intel Xeon).", "CCSD(T) of a molecule or a capped cluster in a triple-zeta basis, with MP2 in a quadruple-zeta one, in PySCF, 2 runs (2 to 10 atoms): 8 to 114 s each on 8 vCPUs (AMD EPYC).", "CCSD(T) of a molecule or a capped cluster in a triple-zeta basis, with MP2 in a quadruple-zeta one, in PySCF, 3 runs (12 atoms): 152 to 179 s each on 16 vCPUs (Intel Xeon)."]}